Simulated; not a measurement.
{"series": "on bare rutile TiO₂(110): M(NMe₂)₄ dissociates at its bond to NMe₂", "what_changes": "the central atom M", "about": "These values are gathered from the members' own records, and the series may have further members that aren't given here. A pair of members is compared in the methods that have both. The methods disagree on it if two put it in opposite orders, each by more than any stated margin, and it's otherwise too close to tell if one is within that margin. Signs are counted likewise. A percentage is null where the mean size is within the margin. Agreement between methods doesn't show that they're right.", "quantities": [{"quantity": "the reaction energy, in eV", "methods_and_checks": ["Plane-wave PAW DFT on slabs in the DFT code, with no zero-point terms. A learned potential proposed the structures, r²SCAN+rVV10 converged them, and any other method is a single point on those. This sort of step missed our check against measurements. Against 2 measured activation energies of water's and methanol's sticking on Si(001), with zero-point terms added, r²SCAN+rVV10 was off by 0.45 eV on average (123% of their mean size), and too low in each. On the same structures the error was 0.27 eV (74%) in HSE06-D3(BJ), 0.33 eV (92%) in rev-vdW-DF2, 0.15 eV (40%) in RPBE. An apparent activation energy of sticking is only a rough measure of the saddle's energy from the gas. No precursor was checked. RPBE has no dispersion term, so can put a state that dispersion binds, as it does a large adsorbed molecule, far too high. The methods' agreement is therefore also counted without it."], "members": [{"member": "Hf", "note": "Its own record lists a doubt. In RPBE another of its products lies lower.", "r²SCAN+rVV10": -4.23, "HSE06-D3(BJ)": -4.48, "rev-vdW-DF2": -3.57, "RPBE": -0.09}, {"member": "Ti", "note": "Its own record lists a doubt. In RPBE another of its products lies lower. A deeper minimum, in which a bond had already parted, isn't counted.", "r²SCAN+rVV10": -3.46, "HSE06-D3(BJ)": -3.68, "rev-vdW-DF2": -2.86, "RPBE": 0.59}], "agreement": {"margin": 0.03, "all methods but RPBE": {"on_each_member's_sign": {"agree": 2, "disagree": 0}, "on_each_pair's_order": {"agree": 1, "disagree": 0}}, "all methods": {"on_each_member's_sign": {"agree": 1, "disagree": 1}, "on_each_pair's_order": {"agree": 1, "disagree": 0}}, "HSE06-D3(BJ) against r²SCAN+rVV10": {"on_each_member's_sign": {"agree": 2, "disagree": 0}, "on_each_pair's_order": {"agree": 1, "disagree": 0}, "mean_difference": -0.235, "mean_absolute_difference_as_percent_of_the_mean_size": 6.1, "mean_absolute_difference_in_changes_between_members_as_percent_of_their_mean_size": 3.9}, "rev-vdW-DF2 against r²SCAN+rVV10": {"on_each_member's_sign": {"agree": 2, "disagree": 0}, "on_each_pair's_order": {"agree": 1, "disagree": 0}, "mean_difference": 0.63, "mean_absolute_difference_as_percent_of_the_mean_size": 16.4, "mean_absolute_difference_in_changes_between_members_as_percent_of_their_mean_size": 7.8}, "RPBE against r²SCAN+rVV10": {"on_each_member's_sign": {"agree": 1, "disagree": 1}, "on_each_pair's_order": {"agree": 1, "disagree": 0}, "mean_difference": 4.1, "mean_absolute_difference_as_percent_of_the_mean_size": 106.5, "mean_absolute_difference_in_changes_between_members_as_percent_of_their_mean_size": 11.7}}}]}